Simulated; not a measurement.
{"series": "Cl atoms through openings in graphene", "what_changes": "the opening", "about": "These values are gathered from the members' own records, and the series may have further members that aren't given here. A pair of members is compared in the methods that have both. The methods disagree on it if two put it in opposite orders, each by more than any stated margin, and it's otherwise too close to tell if one is within that margin. Signs are counted likewise. A percentage is null where the mean size is within the margin. Agreement between methods doesn't show that they're right.", "quantities": [{"quantity": "the barrier for one neutral atom to pass through, from where it lands on the upper face (0 where it falls into the opening; a low one can hide a deep trap, as it leaves out the energy to get away), in eV", "methods_and_checks": ["Plane-wave PAW DFT in VASP 6.6.1, on a neutral, free-standing sheet. r²SCAN+rVV10 (in TaS₂ and NbS₂, rev-vdW-DF2) relaxed the minima and paths, which the learned potential PET-MAD-S 1.6 proposed, and the other functionals are single points at its structures. Energies are static, with no zero-point terms. This kind missed its only measured barrier: r²SCAN+rVV10 gives 4.2 eV for H through flat graphene, four times the 1.0 eV that one lab infers for it (Sun et al., arXiv:1912.09220), perhaps of another process. H's binding to graphene is within 3% of a value inferred from its lifetime on graphite, and Si's bond in graphene's vacancy within 4% of its imaged length. Six of seven observed sites or moments are right. The exception is H on h-BN, which is seen on B in a thin film, and here rests unbonded. Nothing is checked for the chalcogenides, or for a barrier at a defect. The search can miss a lower path or minimum. Two random cases that were searched again, harder and from another seed, gave the same within 1 meV, which is too few to say how often. The cell's size is still untested for atoms. The other functionals are at the main one's lattice constant, so part of their spread is strain. In graphene and h-BN, RPBE gains about 0.8 eV for each Å by which the sheet's bonds lengthen in all, which can be most of a low barrier, and rev-vdW-DF2 a third of that. "], "members": [{"member": "a 21.8° tilt boundary of pentagons and heptagons", "note": "In r²SCAN+rVV10 the top lies 7.7 eV over the free atom, so a landed atom leaves the sheet more easily than it passes, unless leaving has as high a barrier, which wasn't calculated. 1 of the proposed minima didn't relax in DFT, and could be lower.", "r²SCAN+rVV10": 8.6, "HSE06+D3(BJ)": 8.65, "rev-vdW-DF2": 8.25, "RPBE+D3(0)": 8.27}, {"member": "a Stone–Wales defect", "note": "In the atom's deepest minimum the rotated bond has turned back, so the defect is gone, which gains the sheet alone 5.3 eV in r²SCAN+rVV10. The lowest path that was found goes by way of that healed sheet, so its top is no barrier for passing through the defect, and neither that nor a binding energy is given."}, {"member": "no defect", "note": "In r²SCAN+rVV10 the top lies 12.8 eV over the free atom, so a landed atom leaves the sheet more easily than it passes, unless leaving has as high a barrier, which wasn't calculated.", "r²SCAN+rVV10": 13.69, "HSE06+D3(BJ)": 14.04, "rev-vdW-DF2": 13.03, "RPBE+D3(0)": 12.85}, {"member": "a single C vacancy", "note": "In r²SCAN+rVV10 the top lies 1.1 eV over the free atom, so a landed atom leaves the sheet more easily than it passes, unless leaving has as high a barrier, which wasn't calculated.", "r²SCAN+rVV10": 4.04, "HSE06+D3(BJ)": 3.92, "rev-vdW-DF2": 4.25, "RPBE+D3(0)": 4.61}, {"member": "a single C vacancy whose 3 rim atoms are replaced by N", "note": "In r²SCAN+rVV10 the top lies 4.3 eV over the free atom, so a landed atom leaves the sheet more easily than it passes, unless leaving has as high a barrier, which wasn't calculated.", "r²SCAN+rVV10": 5.65, "HSE06+D3(BJ)": 5.79, "rev-vdW-DF2": 5.38, "RPBE+D3(0)": 5.51}, {"member": "a divacancy", "r²SCAN+rVV10": 1.43, "HSE06+D3(BJ)": 1.28, "rev-vdW-DF2": 1.88, "RPBE+D3(0)": 2.35}, {"member": "a divacancy rebuilt as three pentagons and three heptagons", "note": "In r²SCAN+rVV10 the top lies 6.1 eV over the free atom, so a landed atom leaves the sheet more easily than it passes, unless leaving has as high a barrier, which wasn't calculated.", "r²SCAN+rVV10": 7.79, "HSE06+D3(BJ)": 7.69, "rev-vdW-DF2": 7.81, "RPBE+D3(0)": 8.35}, {"member": "a divacancy whose 4 rim atoms are replaced by N", "note": "In r²SCAN+rVV10 the top lies 2.3 eV over the free atom, so a landed atom leaves the sheet more easily than it passes, unless leaving has as high a barrier, which wasn't calculated. 1 of the proposed minima didn't relax in DFT, and could be lower.", "r²SCAN+rVV10": 3.05, "HSE06+D3(BJ)": 3.29, "rev-vdW-DF2": 2.69, "RPBE+D3(0)": 3.15}, {"member": "a divacancy whose 4 rim atoms are replaced by N and O in turn", "note": "In r²SCAN+rVV10 the top lies 1.4 eV over the free atom, so a landed atom leaves the sheet more easily than it passes, unless leaving has as high a barrier, which wasn't calculated.", "r²SCAN+rVV10": 2.79, "HSE06+D3(BJ)": 2.88, "rev-vdW-DF2": 2.56, "RPBE+D3(0)": 2.28}, {"member": "a divacancy whose 4 rim atoms are replaced by O", "note": "In r²SCAN+rVV10 the top lies 1.0 eV over the free atom, so a landed atom leaves the sheet more easily than it passes, unless leaving has as high a barrier, which wasn't calculated.", "r²SCAN+rVV10": 2.68, "HSE06+D3(BJ)": 2.68, "rev-vdW-DF2": 2.51, "RPBE+D3(0)": 2.28}, {"member": "a divacancy whose 4 rim atoms each carry one H", "note": "In r²SCAN+rVV10 the top lies 2.5 eV over the free atom, so a landed atom leaves the sheet more easily than it passes, unless leaving has as high a barrier, which wasn't calculated.", "r²SCAN+rVV10": 3.9, "HSE06+D3(BJ)": 3.97, "rev-vdW-DF2": 3.61, "RPBE+D3(0)": 3.74}, {"member": "a trivacancy", "note": "In r²SCAN+rVV10 the top lies 1.2 eV under the free atom, so the barrier and any rate are only those of moving between two bound sites, and not of getting free. In r²SCAN+rVV10 the opening holds the atom 2.3 eV more tightly than the perfect sheet's face does, so getting away costs more than passing.", "r²SCAN+rVV10": 1.91, "HSE06+D3(BJ)": 1.98, "rev-vdW-DF2": 2.23, "RPBE+D3(0)": 2.59}, {"member": "a four-atom hole (one C and its three neighbours)", "note": "In r²SCAN+rVV10 the top lies 1.0 eV under the free atom, so the barrier and any rate are only those of moving between two bound sites, and not of getting free. At the top of the path the final single point has a moment of 1.0 μB, and the search had 0.0, so the structure may not be that state's own.", "r²SCAN+rVV10": 0.67, "HSE06+D3(BJ)": 0.74, "rev-vdW-DF2": 0.89, "RPBE+D3(0)": 1.12}, {"member": "a four-atom hole (one C and its three neighbours) whose 6 rim atoms each carry one H", "note": "At the top the sheet's bonds are 0.32 Å longer in all than at the landing. By a fit across our cases, that alone lowers RPBE+D3(0)'s value by about 0.3 eV, as the sheet isn't at its own lattice constant, so the spread here isn't that of the fully relaxed methods.", "r²SCAN+rVV10": 1.69, "HSE06+D3(BJ)": 1.72, "rev-vdW-DF2": 1.6, "RPBE+D3(0)": 1.58}, {"member": "a six-atom hole (one ring)", "note": "From above the atom relaxes as far as it does from below, so no barrier was found on the way in. What holds it back is the depth of its minimum. Another drop stopped further out, at a height of 0.6 Å and 0.2 eV higher in r²SCAN+rVV10, and the hop in from there wasn't climbed. In r²SCAN+rVV10 the opening holds the atom 3.2 eV more tightly than the perfect sheet's face does, so getting away costs more than passing. 1 of the proposed minima didn't relax in DFT, and could be lower.", "r²SCAN+rVV10": 0.0}, {"member": "a six-atom hole (one ring) whose 6 rim atoms are replaced by N", "r²SCAN+rVV10": 0.61, "HSE06+D3(BJ)": 0.59, "rev-vdW-DF2": 0.59, "RPBE+D3(0)": 0.7}, {"member": "a six-atom hole (one ring) whose 6 rim atoms are replaced by O", "note": "2 of the proposed minima didn't relax in DFT, and could be lower.", "r²SCAN+rVV10": 1.15, "rev-vdW-DF2": 1.19, "RPBE+D3(0)": 1.31}, {"member": "a six-atom hole (one ring) whose 6 rim atoms each carry one F", "note": "There is no barrier to give, as no path gave a reliable top. The roughly relaxed images of a path with no reliable top rise to about 2.4 eV over the upper landing, in r²SCAN+rVV10 on the quicker settings, though they may have skipped a higher point, or lie over a lower way. 1 of the proposed minima didn't relax in DFT, and could be lower."}, {"member": "a six-atom hole (one ring) whose 6 rim atoms each carry one H", "r²SCAN+rVV10": 1.66, "HSE06+D3(BJ)": 1.64, "rev-vdW-DF2": 1.54, "RPBE+D3(0)": 1.57}], "agreement": {"margin": 0.1, "all methods": {"on_each_member's_sign": {"agree": 16, "disagree": 0}, "on_each_pair's_order": {"agree": 109, "disagree": 4, "too_close_to_tell": 7}}, "rev-vdW-DF2 against r²SCAN+rVV10": {"on_each_member's_sign": {"agree": 16, "disagree": 0}, "on_each_pair's_order": {"agree": 115, "disagree": 2, "too_close_to_tell": 3}, "mean_difference": -0.0813, "mean_absolute_difference_as_percent_of_the_mean_size": 6.2, "mean_absolute_difference_in_changes_between_members_as_percent_of_their_mean_size": 9.1}, "RPBE+D3(0) against r²SCAN+rVV10": {"on_each_member's_sign": {"agree": 16, "disagree": 0}, "on_each_pair's_order": {"agree": 110, "disagree": 4, "too_close_to_tell": 6}, "mean_difference": 0.0594, "mean_absolute_difference_as_percent_of_the_mean_size": 10.0, "mean_absolute_difference_in_changes_between_members_as_percent_of_their_mean_size": 15.2}, "HSE06+D3(BJ) against r²SCAN+rVV10": {"on_each_member's_sign": {"agree": 15, "disagree": 0}, "on_each_pair's_order": {"agree": 102, "disagree": 0, "too_close_to_tell": 3}, "mean_difference": 0.0467, "mean_absolute_difference_as_percent_of_the_mean_size": 2.5, "mean_absolute_difference_in_changes_between_members_as_percent_of_their_mean_size": 3.9}}}, {"quantity": "the atom's binding energy in the deepest minimum that was found at the opening with the sheet's atoms in their places, from the free atom (positive where it binds), in eV", "methods_and_checks": ["Plane-wave PAW DFT in VASP 6.6.1, on a neutral, free-standing sheet. r²SCAN+rVV10 (in TaS₂ and NbS₂, rev-vdW-DF2) relaxed the minima and paths, which the learned potential PET-MAD-S 1.6 proposed, and the other functionals are single points at its structures. Energies are static, with no zero-point terms. This kind missed its only measured barrier: r²SCAN+rVV10 gives 4.2 eV for H through flat graphene, four times the 1.0 eV that one lab infers for it (Sun et al., arXiv:1912.09220), perhaps of another process. H's binding to graphene is within 3% of a value inferred from its lifetime on graphite, and Si's bond in graphene's vacancy within 4% of its imaged length. Six of seven observed sites or moments are right. The exception is H on h-BN, which is seen on B in a thin film, and here rests unbonded. Nothing is checked for the chalcogenides, or for a barrier at a defect. The search can miss a lower path or minimum. Two random cases that were searched again, harder and from another seed, gave the same within 1 meV, which is too few to say how often. The cell's size is still untested for atoms. The other functionals are at the main one's lattice constant, so part of their spread is strain. In graphene and h-BN, RPBE gains about 0.8 eV for each Å by which the sheet's bonds lengthen in all, which can be most of a low barrier, and rev-vdW-DF2 a third of that. "], "members": [{"member": "a 21.8° tilt boundary of pentagons and heptagons", "note": "1 of the proposed minima didn't relax in DFT, and could be lower.", "r²SCAN+rVV10": 0.95, "HSE06+D3(BJ)": 0.81, "rev-vdW-DF2": 1.18, "RPBE+D3(0)": 1.06}, {"member": "no defect", "r²SCAN+rVV10": 0.89, "HSE06+D3(BJ)": 0.68, "rev-vdW-DF2": 1.07, "RPBE+D3(0)": 0.99}, {"member": "a single C vacancy", "r²SCAN+rVV10": 2.92, "HSE06+D3(BJ)": 2.96, "rev-vdW-DF2": 3.29, "RPBE+D3(0)": 3.17}, {"member": "a single C vacancy whose 3 rim atoms are replaced by N", "r²SCAN+rVV10": 1.34, "HSE06+D3(BJ)": 1.33, "rev-vdW-DF2": 1.52, "RPBE+D3(0)": 1.32}, {"member": "a divacancy", "r²SCAN+rVV10": 1.4, "HSE06+D3(BJ)": 1.33, "rev-vdW-DF2": 1.54, "RPBE+D3(0)": 1.32}, {"member": "a divacancy rebuilt as three pentagons and three heptagons", "r²SCAN+rVV10": 1.68, "HSE06+D3(BJ)": 1.76, "rev-vdW-DF2": 1.76, "RPBE+D3(0)": 1.53}, {"member": "a divacancy whose 4 rim atoms are replaced by N", "note": "1 of the proposed minima didn't relax in DFT, and could be lower.", "r²SCAN+rVV10": 0.79, "HSE06+D3(BJ)": 0.59, "rev-vdW-DF2": 0.96, "RPBE+D3(0)": 0.81}, {"member": "a divacancy whose 4 rim atoms are replaced by N and O in turn", "r²SCAN+rVV10": 1.42, "HSE06+D3(BJ)": 1.35, "rev-vdW-DF2": 1.51, "RPBE+D3(0)": 1.32}, {"member": "a divacancy whose 4 rim atoms are replaced by O", "r²SCAN+rVV10": 1.7, "HSE06+D3(BJ)": 1.55, "rev-vdW-DF2": 1.83, "RPBE+D3(0)": 1.65}, {"member": "a divacancy whose 4 rim atoms each carry one H", "r²SCAN+rVV10": 1.35, "HSE06+D3(BJ)": 1.29, "rev-vdW-DF2": 1.45, "RPBE+D3(0)": 1.31}, {"member": "a trivacancy", "r²SCAN+rVV10": 3.15, "HSE06+D3(BJ)": 3.2, "rev-vdW-DF2": 3.42, "RPBE+D3(0)": 3.17}, {"member": "a four-atom hole (one C and its three neighbours)", "note": "At the top of the path the final single point has a moment of 1.0 μB, and the search had 0.0, so the structure may not be that state's own.", "r²SCAN+rVV10": 1.69, "HSE06+D3(BJ)": 1.73, "rev-vdW-DF2": 1.79, "RPBE+D3(0)": 1.54}, {"member": "a four-atom hole (one C and its three neighbours) whose 6 rim atoms each carry one H", "r²SCAN+rVV10": 1.84, "HSE06+D3(BJ)": 1.87, "rev-vdW-DF2": 2.08, "RPBE+D3(0)": 1.89}, {"member": "a six-atom hole (one ring)", "note": "1 of the proposed minima didn't relax in DFT, and could be lower.", "r²SCAN+rVV10": 4.08, "HSE06+D3(BJ)": 4.18, "rev-vdW-DF2": 4.55, "RPBE+D3(0)": 4.15}, {"member": "a six-atom hole (one ring) whose 6 rim atoms are replaced by N", "r²SCAN+rVV10": 0.59, "HSE06+D3(BJ)": 0.44, "rev-vdW-DF2": 0.71, "RPBE+D3(0)": 0.56}, {"member": "a six-atom hole (one ring) whose 6 rim atoms are replaced by O", "note": "2 of the proposed minima didn't relax in DFT, and could be lower.", "r²SCAN+rVV10": 1.11, "HSE06+D3(BJ)": 0.91, "rev-vdW-DF2": 1.25, "RPBE+D3(0)": 1.15}, {"member": "a six-atom hole (one ring) whose 6 rim atoms each carry one F", "note": "1 of the proposed minima didn't relax in DFT, and could be lower.", "r²SCAN+rVV10": 0.94, "HSE06+D3(BJ)": 0.81, "rev-vdW-DF2": 1.02, "RPBE+D3(0)": 0.79}, {"member": "a six-atom hole (one ring) whose 6 rim atoms each carry one H", "r²SCAN+rVV10": 1.66, "HSE06+D3(BJ)": 1.44, "rev-vdW-DF2": 1.73, "RPBE+D3(0)": 1.69}], "agreement": {"margin": 0.1, "all methods": {"on_each_member's_sign": {"agree": 18, "disagree": 0}, "on_each_pair's_order": {"agree": 132, "disagree": 5, "too_close_to_tell": 16}}, "HSE06+D3(BJ) against r²SCAN+rVV10": {"on_each_member's_sign": {"agree": 18, "disagree": 0}, "on_each_pair's_order": {"agree": 134, "disagree": 0, "too_close_to_tell": 19}, "mean_difference": -0.0706, "mean_absolute_difference_as_percent_of_the_mean_size": 6.6, "mean_absolute_difference_in_changes_between_members_as_percent_of_their_mean_size": 13.5}, "rev-vdW-DF2 against r²SCAN+rVV10": {"on_each_member's_sign": {"agree": 18, "disagree": 0}, "on_each_pair's_order": {"agree": 135, "disagree": 0, "too_close_to_tell": 18}, "mean_difference": 0.176, "mean_absolute_difference_as_percent_of_the_mean_size": 10.7, "mean_absolute_difference_in_changes_between_members_as_percent_of_their_mean_size": 12.1}, "RPBE+D3(0) against r²SCAN+rVV10": {"on_each_member's_sign": {"agree": 18, "disagree": 0}, "on_each_pair's_order": {"agree": 134, "disagree": 0, "too_close_to_tell": 19}, "mean_difference": -0.00444, "mean_absolute_difference_as_percent_of_the_mean_size": 4.9, "mean_absolute_difference_in_changes_between_members_as_percent_of_their_mean_size": 12.6}}}]}